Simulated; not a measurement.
{"formula": "Cu(VO)2(PO4)2", "space_group": "P2_1/c", "property": "orbital make-up of the electronic states", "method": {"name": "r²SCAN+U (U = 1 eV on V), with Löwdin's projections of the states", "program": "our DFT code", "known_error": "In our tests on eleven compounds of Cr to Ni, VASP's U, which acts on other orbitals than our DFT code's, gave the d states 1 to 9 points more of the valence edge, in one made the lowest empty state another band's, and moved the d states' centre up by up to 0.4 eV and the anion's p down by up to 0.6 in the five where those were compared, while another choice of orbitals often changes a share by 10 to 60% of itself."}, "notes": ["Our DFT code projects the states on free atoms' orbitals, made orthogonal by Löwdin's method, and our own script averages over energy, so counts and shares are approximate.", "A shell's centre is the mean energy of the middle 80% of its filled states, over all its element's atoms, and its marks are the means around their 10% and 90% points. Its count includes its share of the bonds, so a formally empty shell has one too.", "What a shell has below the lowest energy that is counted, as in the 2s bands of N, O and F, is left out, so its count can be short.", "Energies are from the valence-band top, and states are counted down to −12 eV. A shell may have gaps between its marks, so its centre is a mean and needn't be a level. Weight in a distant band can pull a mark far out, and the centre too.", "The U lowers the filled states of the shell that it acts on and raises the empty ones, so these figures depend on its size.", "The shares of the highest filled and the lowest empty state are means over any states that are degenerate with them. Those within 0.3 eV can differ, since a flatter band nearby can outweigh that state.", "The rest of the states lies in shells that aren't named, such as most elements' outer s, or in no orbital, as between the atoms. Most metals' empty p shells aren't projected on, so their neighbours' counts and shares take in part of that weight.", "The remaining notes are on the crystal's structure and ground state.", "r²SCAN+U can choose the wrong magnetic order, or give one to a crystal that really has none."], "caution": "The crystal's structure or ground state is in some doubt; see the notes after the results.", "values": {"filled_shells": {"Cu 3d": {"electrons_per_atom": 9.2, "centre_eV": -2.77, "lower_mark_eV": -5.5, "upper_mark_eV": -1.2}, "V 3d": {"electrons_per_atom": 3.0, "centre_eV": -3.62, "lower_mark_eV": -7.1, "upper_mark_eV": -0.1}, "P 3p": {"electrons_per_atom": 1.0, "centre_eV": -6.49, "lower_mark_eV": -7.7, "upper_mark_eV": -3.4}, "O 2p": {"electrons_per_atom": 5.0, "centre_eV": -4.26, "lower_mark_eV": -7.6, "upper_mark_eV": -1.8}}, "shares_within_0.3_eV_of_the_valence_band_top_percent": {"V 3d": 65, "O 2p": 29, "Cu 3d": 2, "P 3p": 1, "the rest": 2}, "shares_within_0.3_eV_of_the_conduction_band_bottom_percent": {"Cu 3d": 60, "O 2p": 21, "V 3d": 13, "the rest": 5}, "shares_of_the_highest_filled_state_percent": {"V 3d": 65, "O 2p": 32, "the rest": 2}, "shares_of_the_lowest_empty_state_percent": {"Cu 3d": 61, "O 2p": 18, "V 3d": 15, "P 3p": 1, "the rest": 6}}, "structure": {"cell": {"a": 6.293, "b": 7.111, "c": 7.645, "beta": 92.23}, "sites": [["Cu", "2a", 0, 0, 0], ["V", "4e", 0.2517, 0.2173, 0.3206], ["P", "4e", 0.2535, 0.6225, 0.1209], ["O", "4e", 0.0584, 0.741, 0.6234], ["O", "4e", 0.2245, 0.1472, 0.1146], ["O", "4e", 0.2339, 0.0083, 0.7789], ["O", "4e", 0.2483, 0.5126, 0.9502], ["O", "4e", 0.4504, 0.7469, 0.1389]], "relaxed_in": "r²SCAN+U (U = 1 eV on V)", "starting_structure": "a guess, made by putting other elements into another crystal's structure, and relaxing or resizing it with learned potentials"}, "ground_state": {"method": "r²SCAN+U", "program": "our DFT code", "energy_above_hull_meV_per_atom": 0, "magnetic_order": "antiferromagnetic"}, "notes_on_the_results": {"notes": ["The remaining notes are on the crystal's structure and ground state.", "The electrons with a U may settle in several states, and this is the lowest that a search found in this cell.", "The crystal has moments on Cu, which has no U, and in our tests on such compounds the gap in r²SCAN+U was typically a third of HSE06's."]}, "run_times": {"this_property": ["Our DFT code, r²SCAN+U single point with density of states (60 atoms, 48 k-points, 320-point k-mesh for the density of states, spin-polarised): 5.6 min on 16 vCPUs (AMD EPYC)."]}}